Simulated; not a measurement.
{"material": "amorphous Co₇₅B₂₀W₅", "nominal_atomic_percent": {"B": 20.0, "Co": 75.0, "W": 5.0}, "how_its_cells_were_made": "The learned potential PET-OMat-S 1.0 cooled 4 melts of about 100 atoms (starting temperature 2500 to 2800 K) at 70 to 78 K/ps, with its pressure corrected to DFT's, to 45% of their starting temperature, and then to 300 K in a few ps. VASP, in r²SCAN at one k-point, with collinear spin from a ferromagnetic start, then relaxed each glass's atoms and volume at 0 K. So fast a quench leaves more disorder than a real glass has, and the composition may really crystallise or unmix.", "cell": "Number 1 of 4. One cell's values scatter about the glass's.", "atoms_in_the_cell": {"B": 20, "Co": 74, "W": 5}, "structure": {"method": "A learned potential's quench, relaxed in r²SCAN by VASP.", "cubic_cell_side_angstrom": 9.968, "positions_angstrom": {"B": [[5.68, 5.34, 2.32], [4.87, 4.09, 9.13], [5.24, 9.14, 2.79], [0.99, 5.14, 2.9], [8.53, 9.29, 5.38], [9.46, 1.8, 2.91], [0.31, 6.89, 4.67], [4.21, 7.25, 9.89], [8.87, 7.7, 0.96], [1.57, 5.93, 9.64], [6.79, 6.73, 8.33], [2.45, 9.01, 4.24], [0.13, 4.92, 9.64], [5.63, 1.54, 7.02], [2.16, 2.52, 0.33], [4.78, 1.09, 0.13], [1.48, 1.22, 9.19], [4.16, 1.9, 3.99], [9.62, 5.7, 5.94], [2.96, 8.57, 0.07]], "Co": [[1.0, 8.69, 1.02], [7.22, 2.82, 7.01], [8.31, 5.86, 9.75], [2.63, 2.22, 2.51], [4.73, 3.83, 7.0], [2.6, 6.85, 1.1], [9.16, 5.29, 3.87], [2.69, 7.16, 8.47], [2.14, 3.42, 6.72], [0.96, 5.35, 7.64], [3.83, 1.56, 6.2], [0.44, 1.82, 1.12], [9.51, 9.25, 7.21], [0.96, 0.25, 2.86], [3.14, 8.94, 2.36], [6.18, 6.75, 0.38], [4.89, 3.41, 2.79], [4.24, 9.92, 4.36], [4.06, 2.94, 0.66], [1.58, 9.25, 8.61], [2.8, 8.89, 6.26], [2.78, 0.6, 0.59], [8.25, 2.66, 4.37], [9.88, 3.61, 5.9], [8.14, 2.55, 9.51], [9.27, 7.89, 2.99], [0.53, 8.94, 4.89], [5.28, 9.44, 6.35], [1.44, 5.29, 5.02], [5.75, 2.33, 8.89], [8.87, 9.81, 1.34], [6.3, 1.11, 3.58], [1.68, 7.28, 3.31], [9.86, 1.24, 5.19], [9.49, 0.48, 9.25], [8.48, 7.32, 5.27], [0.18, 7.39, 9.07], [6.58, 4.1, 0.78], [4.64, 1.01, 2.12], [7.03, 4.15, 3.24], [4.34, 5.25, 0.81], [3.24, 2.31, 8.49], [7.87, 8.37, 9.32], [8.47, 0.15, 3.57], [7.31, 8.52, 6.92], [2.15, 1.14, 4.67], [7.68, 2.02, 1.88], [5.75, 2.77, 5.09], [4.17, 7.54, 4.61], [0.78, 3.09, 8.91], [8.92, 4.21, 7.95], [8.57, 6.57, 7.5], [9.23, 1.8, 7.36], [7.32, 0.83, 5.74], [5.89, 6.76, 6.31], [5.49, 8.22, 8.46], [0.26, 6.29, 1.37], [4.8, 5.99, 8.37], [1.78, 4.35, 1.08], [6.68, 6.61, 3.89], [4.89, 9.04, 0.69], [0.85, 3.2, 3.65], [3.32, 3.53, 4.78], [6.56, 8.82, 4.43], [5.14, 5.11, 4.65], [7.77, 6.12, 2.01], [2.91, 4.61, 8.82], [6.77, 0.48, 0.37], [7.0, 8.47, 1.92], [0.98, 7.43, 6.64], [7.18, 0.54, 8.11], [1.51, 1.11, 7.09], [4.81, 7.16, 2.31], [6.73, 4.66, 8.4]], "W": [[9.18, 3.98, 1.68], [3.93, 0.03, 8.3], [3.33, 5.94, 6.33], [3.21, 5.28, 3.07], [7.46, 4.86, 5.71]]}}, "density": {"method": "The volume that VASP's r²SCAN gave after the learned potential's quench.", "known_error": "Against 31 measured amorphous metals it was 3% high on average, and its root-mean-square error in a change was 9%.", "g_per_cm3": 9.22}}